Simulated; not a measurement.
{"formula": "SrGeTeO6", "space_group": "P312", "property": "Bader charges", "method": {"name": "r²SCAN, with Bader's analysis of the density", "program": "our DFT code", "known_error": "In our tests on over 100 crystals, our DFT code's and VASP's mean charges of an element differed by 0.01 e in the median, and by about 0.3 e at most, in perchlorates, where our DFT code's match a calculation with all the electrons."}, "notes": ["A Bader charge is not an oxidation state: in a salt it's usually smaller, and in an alloy it also counts how the atoms share the space.", "Our own script averages the atoms' charges, and gives any maximum of the density on a bond between two like atoms of a non-metal or metalloid to those atoms.", "The values leave out spin–orbit coupling.", "The remaining notes are on the crystal's structure and ground state.", "The gap in r²SCAN is typically 20 to 30% too narrow, by our tests."], "values": {"mean_charges_e": {"Sr": 1.72, "Ge": 2.53, "Te": 3.42, "O": -1.28}, "mean_basin_volumes_Å3": {"Sr": 17.6, "Ge": 6.2, "Te": 8.6, "O": 14.9}}, "structure": {"cell": {"a": 5.079, "c": 5.44}, "sites": [["Sr", "1a", 0, 0, 0], ["Ge", "1d", "1/3", "2/3", 0.5], ["Te", "1f", "2/3", "1/3", 0.5], ["O", "6l", 0.004, 0.3823, 0.6977]], "relaxed_in": "r²SCAN", "starting_structure": "a measured one from the Crystallography Open Database"}, "ground_state": {"method": "r²SCAN", "program": "our DFT code", "energy_above_hull_meV_per_atom": 0, "magnetic_order": "none"}, "run_times": {"this_property": ["Our DFT code, r²SCAN single point with Bader charges (9 atoms, 448 k-points): 11 s on 4 vCPUs (AMD EPYC)."]}}